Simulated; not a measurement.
{"material": "CuPd(110) on N-ended Ta₂N(11−21) (ε-Fe₂N structure)", "family": "metal films on ceramics with which they would react", "design": {"metal": "CuPd(110)", "substrate": "Ta2N(11-21):N"}, "interface": "CuPd(110) on N-ended Ta₂N(11−21) (ε-Fe₂N structure)", "metal_structure": "caesium chloride", "model": "A clean film on a clean face, at 0 K. It is strained to a common cell with at least six of its atoms to a layer, and never to a smaller one or a multiple of that, even where the two lattices match, so it usually meets the face at many different sites. The work of adhesion is the work to part them, or twice the metal's surface energy if that is less. The contact angle follows from it by the Young–Dupré equation.", "method": "r²SCAN+rVV10 with PAW at 450 eV, in the DFT code. The learned potential PET-MAD searched for the face's reconstruction and the film's placing, and DFT relaxed the lowest that it found, with the ceramic's lower half held and the film's outer layers rigid. There is no dipole correction. Each material's crystal and surface energy, and an insulator's band edges, were calculated once beforehand, and aren't among this design's timed runs.", "check_against_measurements": {"summary": "This method failed its check. On 45 pairs that would react, changes in the work of adhesion were 1.3 J/m² from those of liquid drops, mostly read at second hand, where 0.45 was allowed and predicting none gives 0.94. Under half of the large changes had the right sign. The drops' works were divided by 0.78, for temperature. A real drop lies on the products of its reaction, while this film lies on the unreacted crystal. The angle was not scored, and the height and any barrier are unchecked.", "properties": {}}, "warnings": ["This face's ending names its highest atoms, or an ionic crystal's highest cation, which needn't make up its whole outer plane.", "The film is perfectly ordered, and none of its elements is let gather at a face. Its contact angle is only formal."], "work_of_adhesion_J_per_m2": 2.67, "work_to_part_J_per_m2": 2.67, "work_to_part_before_sides_relax_J_per_m2": 3.05, "work_to_part_by_PET_MAD_J_per_m2": 2.21, "given_back_as_sides_relax_J_per_m2": {"film": 0.07, "ceramic": 0.3}, "contact_angle_degrees": 68, "metal_surface_energy_J_per_m2": 1.95, "ceramic_surface_energy_mean_of_both_faces_J_per_m2": 2.89, "first_layer_above_highest_ceramic_atom_angstrom": 1.51, "first_layer_to_nearest_ceramic_atom": {"Cu–Ta": {"least_angstrom": 2.7, "mean_angstrom": 2.84, "film_atoms": 8, "film_atoms_near_the_least": 7, "near_means_within_angstrom": 0.35}, "Cu–N": {"least_angstrom": 1.95, "mean_angstrom": 2.31, "film_atoms": 8, "film_atoms_near_the_least": 4, "near_means_within_angstrom": 0.35}, "Pd–Ta": {"least_angstrom": 2.65, "mean_angstrom": 2.73, "film_atoms": 8, "film_atoms_near_the_least": 8, "near_means_within_angstrom": 0.35}, "Pd–N": {"least_angstrom": 2.13, "mean_angstrom": 2.54, "film_atoms": 8, "film_atoms_near_the_least": 4, "near_means_within_angstrom": 0.35}}, "in_the_top_angstrom_of_a_cell_of_the_bare_face": "4 N and 3 Ta", "area_angstrom2": 102.1, "film_principal_strains": [0.0388, -0.0123], "angle_as_laid_between_film_shortest_in_plane_bond_and_face_shortest_repeat_degrees": 9.6, "k_mesh": [4, 2, 1], "crystals": ["Ta₂N is indexed in P-31m, with a = 5.279 Å, c = 4.921 Å, as DFT relaxed it. It started from the Materials Project's entry mp-1079438, which PET-MAD relaxed first.", "CuPd is indexed in Pm-3m, with a = 2.966 Å, as DFT relaxed it. It started from the Crystallography Open Database's entry 9008813, which PET-MAD relaxed first."], "structure_relaxed_by_PET_MAD": {"cell_angstrom": [[1.424, 7.075, 0.0], [-14.433, 0.0, 0.0], [0.0, 0.0, 27.08]], "elements": ["Ta", "Ta", "Ta", "Ta", "Ta", "Ta", "N", "N", "Ta", "Ta", "Ta", "Ta", "Ta", "Ta", "N", "N", "N", "N", "Ta", "Ta", "Ta", "Ta", "Ta", "Ta", "N", "N", "Ta", "Ta", "Ta", "Ta", "Ta", "Ta", "N", "N", "N", "N", "Ta", "Ta", "Ta", "Ta", "Ta", "Ta", "N", "N", "Ta", "Ta", "Ta", "Ta", "Ta", "Ta", "N", "N", "N", "N", "Ta", "Ta", "Ta", "Ta", "Ta", "Ta", "N", "N", "Ta", "Ta", "Ta", "Ta", "Ta", "Ta", "N", "N", "N", "N", "Pd", "Pd", "Pd", "Pd", "Pd", "Pd", "Pd", "Pd", "Cu", "Cu", "Cu", "Cu", "Cu", "Cu", "Cu", "Cu", "Pd", "Pd", "Pd", "Pd", "Pd", "Pd", "Pd", "Pd", "Cu", "Cu", "Cu", "Cu", "Cu", "Cu", "Cu", "Cu", "Pd", "Pd", "Pd", "Pd", "Pd", "Pd", "Pd", "Pd", "Cu", "Cu", "Cu", "Cu", "Cu", "Cu", "Cu", "Cu", "Pd", "Pd", "Pd", "Pd", "Pd", "Pd", "Pd", "Pd", "Cu", "Cu", "Cu", "Cu", "Cu", "Cu", "Cu", "Cu"], "positions_angstrom": [[-2.111, 4.09, 5.674], [-9.327, 4.09, 5.674], [-4.198, 6.564, 5.656], [-11.414, 6.564, 5.656], [-0.28, 1.785, 5.663], [-7.496, 1.785, 5.663], [-5.354, 1.575, 5.519], [-12.571, 1.575, 5.519], [-5.172, 3.654, 5.948], [-12.389, 3.654, 5.948], [-3.223, 1.327, 5.938], [-10.44, 1.327, 5.938], [0.203, 6.055, 5.875], [-7.014, 6.055, 5.875], [-0.036, 3.943, 5.5], [-7.253, 3.943, 5.5], [-3.662, 4.91, 6.831], [-10.878, 4.91, 6.831], [-5.487, 1.43, 7.822], [-12.704, 1.43, 7.822], [-0.175, 3.779, 7.852], [-7.391, 3.779, 7.852], [-2.122, 6.152, 7.803], [-9.338, 6.152, 7.803], [-0.009, 5.921, 7.96], [-7.226, 5.921, 7.96], [-1.248, 0.986, 8.215], [-8.465, 0.986, 8.215], [-5.119, 5.686, 8.199], [-12.336, 5.686, 8.199], [-3.157, 3.332, 8.212], [-10.374, 3.332, 8.212], [-3.608, 6.893, 9.187], [-10.825, 6.893, 9.187], [0.253, 2.177, 9.187], [-6.963, 2.177, 9.187], [-0.146, 5.789, 10.152], [-7.372, 5.772, 10.152], [-3.565, 1.088, 10.173], [-10.784, 1.081, 10.19], [-5.51, 3.395, 10.191], [-12.726, 3.39, 10.196], [-3.377, 3.182, 10.389], [-10.601, 3.173, 10.403], [-3.119, 5.278, 10.5], [-10.337, 5.268, 10.485], [-1.236, 2.881, 10.621], [-8.464, 2.862, 10.617], [-6.547, 0.521, 10.503], [-13.756, 0.531, 10.499], [0.382, 4.206, 13.702], [-6.834, 4.181, 13.649], [-1.597, 6.587, 11.494], [-8.813, 6.567, 11.506], [-3.565, 2.987, 12.561], [-10.785, 2.978, 12.6], [-5.487, 5.316, 12.631], [-12.7, 5.377, 12.735], [-1.479, 0.628, 12.535], [-8.722, 0.592, 12.529], [-6.632, 0.348, 12.665], [-13.81, 0.392, 12.597], [-6.387, 2.438, 12.785], [-13.58, 2.469, 12.801], [-4.564, 0.122, 12.877], [-11.76, 0.072, 12.94], [-1.25, 4.885, 12.777], [-8.495, 4.839, 12.796], [-3.044, 1.354, 13.59], [-10.27, 1.322, 13.65], [-3.398, 5.082, 12.725], [-10.64, 5.07, 12.598], [-3.466, 9.835, 15.21], [-6.213, 5.494, 15.284], [-10.04, 3.806, 15.202], [-7.417, 8.17, 15.266], [-11.426, 6.317, 15.295], [-15.397, 4.486, 15.424], [-12.767, 8.84, 15.34], [-2.152, 7.134, 15.338], [-3.566, 4.979, 15.141], [-4.811, 7.644, 15.196], [-8.812, 6.016, 15.229], [-6.055, 10.283, 15.261], [-10.128, 8.686, 15.194], [-14.008, 6.656, 15.165], [-12.675, 3.984, 15.18], [-15.292, 9.448, 15.099], [-2.999, 3.608, 17.307], [-4.286, 6.262, 17.315], [-8.232, 4.55, 17.37], [-5.558, 8.927, 17.355], [-9.516, 7.207, 17.365], [-13.462, 5.365, 17.361], [-10.789, 9.814, 17.37], [-14.748, 8.025, 17.335], [-5.62, 4.044, 17.363], [-6.905, 6.751, 17.384], [-10.852, 4.942, 17.385], [-8.178, 9.43, 17.373], [-12.133, 7.572, 17.427], [-16.123, 5.819, 17.442], [-13.404, 10.201, 17.45], [-2.958, 8.489, 17.382], [-3.507, 9.84, 19.483], [-6.202, 5.419, 19.483], [-10.166, 3.65, 19.483], [-7.472, 8.072, 19.483], [-11.436, 6.303, 19.483], [-15.401, 4.534, 19.483], [-12.706, 8.956, 19.483], [-2.237, 7.187, 19.483], [-3.584, 4.976, 19.483], [-4.854, 7.629, 19.483], [-8.819, 5.861, 19.483], [-6.124, 10.282, 19.483], [-10.089, 8.514, 19.483], [-14.053, 6.745, 19.483], [-12.783, 4.092, 19.483], [-15.323, 9.398, 19.483], [-2.95, 3.65, 21.58], [-4.22, 6.303, 21.58], [-8.184, 4.534, 21.58], [-5.49, 8.956, 21.58], [-9.454, 7.187, 21.58], [-13.418, 5.419, 21.58], [-10.724, 9.84, 21.58], [-14.688, 8.072, 21.58], [-5.567, 4.092, 21.58], [-6.837, 6.745, 21.58], [-10.801, 4.976, 21.58], [-8.107, 9.398, 21.58], [-12.071, 7.629, 21.58], [-16.036, 5.861, 21.58], [-13.341, 10.282, 21.58], [-2.872, 8.514, 21.58]]}, "structure_relaxed_by_DFT": {"cell_angstrom": [[1.424, 7.075, 0.0], [-14.433, 0.0, 0.0], [0.0, 0.0, 27.08]], "elements": ["Ta", "Ta", "Ta", "Ta", "Ta", "Ta", "N", "N", "Ta", "Ta", "Ta", "Ta", "Ta", "Ta", "N", "N", "N", "N", "Ta", "Ta", "Ta", "Ta", "Ta", "Ta", "N", "N", "Ta", "Ta", "Ta", "Ta", "Ta", "Ta", "N", "N", "N", "N", "Ta", "Ta", "Ta", "Ta", "Ta", "Ta", "N", "N", "Ta", "Ta", "Ta", "Ta", "Ta", "Ta", "N", "N", "N", "N", "Ta", "Ta", "Ta", "Ta", "Ta", "Ta", "N", "N", "Ta", "Ta", "Ta", "Ta", "Ta", "Ta", "N", "N", "N", "N", "Pd", "Pd", "Pd", "Pd", "Pd", "Pd", "Pd", "Pd", "Cu", "Cu", "Cu", "Cu", "Cu", "Cu", "Cu", "Cu", "Pd", "Pd", "Pd", "Pd", "Pd", "Pd", "Pd", "Pd", "Cu", "Cu", "Cu", "Cu", "Cu", "Cu", "Cu", "Cu", "Pd", "Pd", "Pd", "Pd", "Pd", "Pd", "Pd", "Pd", "Cu", "Cu", "Cu", "Cu", "Cu", "Cu", "Cu", "Cu", "Pd", "Pd", "Pd", "Pd", "Pd", "Pd", "Pd", "Pd", "Cu", "Cu", "Cu", "Cu", "Cu", "Cu", "Cu", "Cu"], "positions_angstrom": [[-2.111, 4.09, 5.674], [-9.327, 4.09, 5.674], [-4.198, 6.564, 5.656], [-11.414, 6.564, 5.656], [-0.28, 1.785, 5.663], [-7.496, 1.785, 5.663], [-5.354, 1.575, 5.519], [-12.571, 1.575, 5.519], [-5.172, 3.654, 5.948], [-12.389, 3.654, 5.948], [-3.223, 1.327, 5.938], [-10.44, 1.327, 5.938], [0.203, 6.055, 5.875], [-7.014, 6.055, 5.875], [-0.036, 3.943, 5.5], [-7.253, 3.943, 5.5], [-3.662, 4.91, 6.831], [-10.878, 4.91, 6.831], [-5.487, 1.43, 7.822], [-12.704, 1.43, 7.822], [-0.175, 3.779, 7.852], [-7.391, 3.779, 7.852], [-2.122, 6.152, 7.803], [-9.338, 6.152, 7.803], [-0.009, 5.921, 7.96], [-7.226, 5.921, 7.96], [-1.248, 0.986, 8.215], [-8.465, 0.986, 8.215], [-5.119, 5.686, 8.199], [-12.336, 5.686, 8.199], [-3.157, 3.332, 8.212], [-10.374, 3.332, 8.212], [-3.608, 6.893, 9.187], [-10.825, 6.893, 9.187], [0.253, 2.177, 9.187], [-6.963, 2.177, 9.187], [-0.15, 5.804, 10.137], [-7.389, 5.766, 10.126], [-3.547, 1.072, 10.174], [-10.771, 1.082, 10.178], [-5.495, 3.396, 10.176], [-12.715, 3.399, 10.182], [-3.38, 3.181, 10.415], [-10.602, 3.188, 10.422], [-3.124, 5.284, 10.512], [-10.332, 5.282, 10.505], [-1.241, 2.9, 10.591], [-8.469, 2.892, 10.586], [-6.535, 0.544, 10.512], [-13.745, 0.549, 10.512], [0.406, 4.247, 13.687], [-6.81, 4.224, 13.637], [-1.587, 6.586, 11.489], [-8.814, 6.569, 11.486], [-3.564, 2.988, 12.578], [-10.767, 2.995, 12.618], [-5.474, 5.357, 12.618], [-12.688, 5.421, 12.742], [-1.499, 0.661, 12.55], [-8.755, 0.617, 12.487], [-6.644, 0.365, 12.664], [-13.799, 0.406, 12.596], [-6.423, 2.467, 12.769], [-13.608, 2.502, 12.786], [-4.582, 0.158, 12.856], [-11.763, 0.108, 12.923], [-1.235, 4.874, 12.726], [-8.489, 4.865, 12.807], [-3.062, 1.357, 13.609], [-10.275, 1.34, 13.65], [-3.394, 5.109, 12.71], [-10.642, 5.109, 12.593], [-3.461, 9.855, 15.17], [-6.179, 5.508, 15.258], [-9.989, 3.811, 15.151], [-7.399, 8.195, 15.199], [-11.428, 6.326, 15.269], [-15.38, 4.499, 15.364], [-12.782, 8.864, 15.272], [-2.169, 7.139, 15.317], [-3.547, 4.978, 15.036], [-4.809, 7.682, 15.149], [-8.8, 6.045, 15.213], [-6.028, 10.316, 15.238], [-10.119, 8.708, 15.175], [-14.016, 6.668, 15.134], [-12.654, 3.988, 15.14], [-15.307, 9.455, 15.088], [-2.967, 3.636, 17.239], [-4.241, 6.285, 17.238], [-8.186, 4.576, 17.305], [-5.527, 8.956, 17.288], [-9.49, 7.237, 17.308], [-13.421, 5.389, 17.29], [-10.752, 9.849, 17.313], [-14.722, 8.049, 17.275], [-5.572, 4.073, 17.311], [-6.864, 6.791, 17.316], [-10.798, 4.963, 17.319], [-8.137, 9.451, 17.312], [-12.1, 7.618, 17.355], [-16.076, 5.829, 17.376], [-13.363, 10.23, 17.378], [-2.928, 8.521, 17.325], [-3.513, 9.847, 19.4], [-6.207, 5.425, 19.4], [-10.172, 3.657, 19.4], [-7.477, 8.078, 19.4], [-11.442, 6.31, 19.4], [-15.406, 4.541, 19.4], [-12.712, 8.963, 19.4], [-2.243, 7.194, 19.4], [-3.59, 4.983, 19.4], [-4.86, 7.636, 19.4], [-8.824, 5.868, 19.4], [-6.13, 10.289, 19.4], [-10.094, 8.52, 19.4], [-14.059, 6.752, 19.4], [-12.789, 4.099, 19.4], [-15.329, 9.405, 19.4], [-2.955, 3.657, 21.497], [-4.225, 6.31, 21.497], [-8.189, 4.541, 21.497], [-5.495, 8.963, 21.497], [-9.46, 7.194, 21.497], [-13.424, 5.425, 21.497], [-10.73, 9.847, 21.497], [-14.694, 8.078, 21.497], [-5.572, 4.099, 21.497], [-6.842, 6.752, 21.497], [-10.807, 4.983, 21.497], [-8.112, 9.405, 21.497], [-12.077, 7.636, 21.497], [-16.041, 5.868, 21.497], [-13.347, 10.289, 21.497], [-2.878, 8.521, 21.497]]}, "notes_on_the_results": {"warnings": ["By PET-MAD's energies of known phases, these two would react, by 0.07 eV an atom. This is their contact before any new phase has grown."]}, "run_times": ["search of a film's placings with PET-MAD (136 atoms): 92 s on 16 vCPUs (AMD EPYC).", "r²SCAN+rVV10 relaxation of a slab, 5 runs (64 to 136 atoms): 183 to 1,008 s each on 16 vCPUs (AMD EPYC, Intel Xeon)."]}